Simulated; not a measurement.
{"property": "binding energies and charge levels of a defect pair", "host": "monoclinic HfO₂", "formula": "HfO2", "space_group": "P2_1/c", "defect": "Ba on a site of Hf next to In on a site of Hf", "symbol": "Ba_Hf–In_Hf", "method": "The defects' values and the gaps are calculated by DFT, and not measured. The main ones are the hybrid HSE06's, with PBE0's and r²SCAN's beside them where those were obtained. The program is the DFT code, a plane-wave PAW code, at 420 eV, with one mean-value k-point in each supercell. In every functional the cell is held at r²SCAN's lattice, and the host's sites and the distances between them are r²SCAN's. At each charge r²SCAN relaxed many starts in the small cell (sites, bonds made or broken, spins and random moves), and the best of those in the main cell. HSE06 then relaxed the best few at the charges that might be stable, with further starts where a carrier might settle on one atom. PBE0, whose gap is wider, relaxed HSE06's lowest states again. Charged cells have Kumagai and Oba's correction (Phys. Rev. B 89, 195205), by our own code, with the static permittivity. Band edges are the perfect crystal's in the same functional, a hybrid's from a coarse mesh plus r²SCAN's change to a fine one, and they aren't shifted to the measured gap. As a check of the size, r²SCAN's lowest structures were relaxed again in the large cell. There is no spin–orbit coupling, dispersion term or vibrational energy. Each run's spin is collinear and fixed. Open shells with no net spin were tried only on dangling bonds in a covalent crystal, or where some moments had turned over by themselves. Holes on separate anions were mostly tried only with parallel spins, so their net spin is undecided.", "known_error": "Against 60 measured levels of pairs, most of them in Si and none a deep one in an oxide, this method's HSE06 missed by 0.09 eV on average and by at most 0.42, so close levels or spins may be in the wrong order, and 14 of the 60 came out metastable or at or beyond a band's edge. Against 18 measured binding energies HSE06 missed by 0.21 eV on average and by at most 0.74, nearly always binding too strongly. Other functionals' values weren't checked against measurements. Levels in wide-gap oxides and nitrides are probably less sure, since they move with the share of exact exchange. The large cell moved about 95% of r²SCAN's levels and bindings by 0.09 eV or less, though it tends to move a layered host's further. Searching 61 defects again, with three times the random moves, found a lower state in HSE06 for 5 of them, by 0.2 to 0.5 eV, and at 7 of 183 stable charges.", "definitions": "The two parts are nearest neighbours of their kinds of site, and an interstitial lies beside its partner or on an atom beside it. A binding energy is the separate parts' energy less the pair's, so it's positive where they attract. At a fixed charge the parts share it in the cheapest way that their counted states allow, which may leave a hole (h⁺) or an electron (e⁻) to the crystal. At a given Fermi level each has its own stable charge, and electrons come and go at that level. A neutral defect is the lowest of its neutral state and its charged ones with their carriers given to the crystal, at the band's edge or self-trapped. Each charge has the lowest sites, shape and spin that were found for it, so a level may join states on unlike sites. Levels are thermodynamic. Stable charges, structures and unlabelled values are HSE06's. A level at or just beyond an edge is of a localised state, and may lie inside the real gap, above all where HSE06's is too narrow. Another functional's values are for the same charges, from its own valence band, and may lie outside its own gap. They're left out where no such state was obtained in it, or its lowest isn't counted. A state isn't counted if a carrier has over 30% of its weight spread on the far half of the atoms, so shallow, hydrogen-like levels are missing, and such a donor or acceptor shows as charged across the gap. Nor is one in which the host breaks down at an extreme charge, by joining its anions with more holes than the parts bring or by further atoms leaving their sites, though most that have a milder charge's shape do count, as do most pairs with v_O at +2. Such states weren't searched in full. A state's energy is its cell's less the perfect cell's, with its electrons exchanged at the valence band's top and no reservoir for its atoms. Its nearest atoms are in Å from its middle. An atom's moment is the spin in its share of the cell, which can be a neighbour's dangling bond's. A small v is a vacancy.", "notes_with_values_in_HSE06_unless_they_name_another_method": ["Some of these results are doubtful; see the notes after them."], "band_gap_eV": {"HSE06": 5.69, "PBE0": 6.45, "r2SCAN": 4.59}, "binding_energies": {"at_fixed_charge": [{"reaction": "Ba_Hf(+1) + In_Hf(-1) → Ba_Hf–In_Hf(0)", "binding_eV": {"HSE06": 1.02, "r2SCAN": 0.98}}, {"reaction": "Ba_Hf(0) + In_Hf(-1) → Ba_Hf–In_Hf(-1)", "binding_eV": {"HSE06": 0.91, "PBE0": 0.92, "r2SCAN": 0.87, "r2SCAN_in_the_large_cell": 0.87}}, {"reaction": "Ba_Hf(-2) + In_Hf(-1) → Ba_Hf–In_Hf(-3)", "binding_eV": {"HSE06": -0.12, "PBE0": -0.11, "r2SCAN": -0.09, "r2SCAN_in_the_large_cell": -0.1}}], "by_fermi_level_in_HSE06": [{"fermi_level": "the host's own trapped hole's", "reaction": "Ba_Hf(+1) + In_Hf(+1) + 2 e⁻ → Ba_Hf–In_Hf(0)", "doubt": "Undecided, since in HSE06 it would move by -0.4 eV with the rearranged states that aren't counted.", "binding_eV": {"HSE06": 0.31}}, {"fermi_level": "mid-gap", "reaction": "Ba_Hf(-2) + In_Hf(-1) → Ba_Hf–In_Hf(-3)", "binding_eV": {"HSE06": -0.12}}, {"fermi_level": "the conduction band's bottom", "reaction": "Ba_Hf(-2) + In_Hf(-1) → Ba_Hf–In_Hf(-3)", "binding_eV": {"HSE06": -0.12}}], "between_neutral_defects_in_HSE06": {"binding_eV": {"HSE06": 1.16}, "with_their_carriers_in_the_crystal": []}, "further_apart_in_r2SCAN": {"charge": -3, "about": "Some pairings beyond nearest neighbours, on the nearest pair's kinds of site, each relaxed once at its spin, with no search. A negative energy means that it's bound more strongly.", "pairings": [{"sites_apart_Å": 4.54, "energy_above_the_nearest_pair_eV": {"r2SCAN": 0.12}}]}}, "stable_charges_in_HSE06": [0, -1, -3], "charge_transition_levels": [{"transition": "(0/-1)", "above_valence_band_eV": {"HSE06": 0.83, "PBE0": 1.21, "r2SCAN": 0.24, "r2SCAN_in_the_large_cell": 0.26}, "below_conduction_band_in_HSE06_eV": 4.86}, {"transition": "(-1/-3)", "above_valence_band_eV": {"HSE06": 2.08, "PBE0": 2.47, "r2SCAN": 1.27, "r2SCAN_in_the_large_cell": 1.3}, "below_conduction_band_in_HSE06_eV": 3.6}], "levels_of_metastable_charges_between": [{"transition": "(-1/-2)", "above_valence_band_eV": {"HSE06": 2.09, "PBE0": 2.48, "r2SCAN": 1.15, "r2SCAN_in_the_large_cell": 1.17}, "below_conduction_band_in_HSE06_eV": 3.59}, {"transition": "(-2/-3)", "above_valence_band_eV": {"HSE06": 2.07, "PBE0": 2.46, "r2SCAN": 1.39, "r2SCAN_in_the_large_cell": 1.42}, "below_conduction_band_in_HSE06_eV": 3.61}], "parts_alone": {"Ba_Hf": {"stable_charges_in_HSE06": [1, 0, -2], "charge_transition_levels": [{"transition": "(+1/0)", "above_valence_band_eV": {"HSE06": 0.71, "r2SCAN": 0.14}, "below_conduction_band_in_HSE06_eV": 4.97}, {"transition": "(0/-2)", "above_valence_band_eV": {"HSE06": 1.57, "PBE0": 1.95, "r2SCAN": 0.79, "r2SCAN_in_the_large_cell": 0.81}, "below_conduction_band_in_HSE06_eV": 4.12}], "levels_of_metastable_charges_between": [{"transition": "(0/-1)", "above_valence_band_eV": {"HSE06": 1.62, "PBE0": 2.01, "r2SCAN": 0.71, "r2SCAN_in_the_large_cell": 0.7}, "below_conduction_band_in_HSE06_eV": 4.06}, {"transition": "(-1/-2)", "above_valence_band_eV": {"HSE06": 1.51, "PBE0": 1.89, "r2SCAN": 0.88, "r2SCAN_in_the_large_cell": 0.92}, "below_conduction_band_in_HSE06_eV": 4.18}]}, "In_Hf": {"stable_charges_in_HSE06": [1, 0, -1], "charge_transition_levels": [{"transition": "(+1/0)", "above_valence_band_eV": {"HSE06": 0.35, "PBE0": 0.73}, "below_conduction_band_in_HSE06_eV": 5.34}, {"transition": "(0/-1)", "above_valence_band_eV": {"HSE06": 0.57, "PBE0": 0.95, "r2SCAN": 0.09, "r2SCAN_in_the_large_cell": 0.07}, "below_conduction_band_in_HSE06_eV": 5.11}]}}, "states": [{"method": "HSE06", "charge": 0, "stable_for_fermi_levels_eV": [0.0, 0.83], "net_spin_μB": 1, "structure": "One O lies between the sites, with 1 O at 1.44 Å, 1 In at 2.10 Å, 2 Hf at 2.12 to 2.72 Å and 1 Ba at 2.69 Å. One Ba lies 0.60 Å from a 7-fold site of Hf, with 9 O at 2.38 to 3.34 Å. One In lies 0.43 Å from a 7-fold site of Hf, with 6 O at 2.04 to 2.33 Å. A 3-fold site of O is empty, 1.21 Å from the O, 1.53 Å from the Ba and 2.40 Å from the In. Its largest moments, in μB, are 0.69 on O and 0.23 on O.", "energy_eV": {"HSE06": 19904.158}, "of_which_Kumagai_Oba_correction_eV": 0, "nearest_atoms": ["O -0.86 0.10 -0.62", "Ba 1.50 1.11 0.19", "In -0.91 -1.54 0.69", "O -2.12 0.03 -1.32", "O 1.04 -2.16 0.69", "O -2.10 -2.86 1.72", "Hf -0.47 1.07 -2.46", "O -0.02 -0.41 2.26", "O -1.64 -2.64 -0.99", "O -2.53 -0.07 1.48", "O 2.84 -0.23 1.63", "O 0.91 3.41 0.53", "O 1.19 2.03 -2.15", "O 3.16 -0.28 -1.20", "O -1.53 2.58 -1.01", "O 3.11 2.52 1.76", "Hf -3.13 1.43 0.06", "O 0.69 -0.55 -2.86", "O 3.61 2.57 -1.05", "O 0.27 5.50 -0.22"], "next_state_found": {"method": "HSE06", "higher_by_eV": {"HSE06": 0.05}, "net_spin_μB": 1, "structure": "One O lies between the sites, with 1 O at 1.44 Å, 1 In at 2.10 Å, 2 Hf at 2.11 to 2.71 Å and 1 Ba at 2.71 Å. One Ba lies 0.60 Å from a 7-fold site of Hf, with 9 O at 2.36 to 3.19 Å. One In lies 0.43 Å from a 7-fold site of Hf, with 6 O at 2.05 to 2.31 Å. A 3-fold site of O is empty, 1.19 Å from the O, 1.54 Å from the Ba and 2.39 Å from the In. Its largest moments, in μB, are 0.61 on O and 0.33 on O."}}, {"method": "HSE06", "charge": -1, "stable_for_fermi_levels_eV": [0.83, 2.08], "net_spin_μB": 0, "structure": "One O lies between the sites, with 1 O at 1.44 Å, 1 In at 2.10 Å, 2 Hf at 2.12 to 2.70 Å and 1 Ba at 2.68 Å. One Ba lies 0.63 Å from a 7-fold site of Hf, with 9 O at 2.36 to 3.26 Å. One In lies 0.43 Å from a 7-fold site of Hf, with 6 O at 2.04 to 2.31 Å. A 3-fold site of O is empty, 1.23 Å from the O, 1.48 Å from the Ba and 2.41 Å from the In.", "energy_eV": {"HSE06": 19904.985}, "of_which_Kumagai_Oba_correction_eV": 0.176, "nearest_atoms": ["O -0.87 0.11 -0.62", "Ba 1.50 1.06 0.16", "In -0.91 -1.52 0.71", "O -2.14 0.05 -1.31", "O 1.04 -2.13 0.69", "O -2.09 -2.85 1.73", "Hf -0.47 1.11 -2.44", "O -0.01 -0.39 2.28", "O -1.63 -2.62 -0.98", "O -2.52 -0.06 1.49", "O 0.83 3.24 0.74", "O 2.86 -0.23 1.65", "O 1.20 2.06 -2.17", "O 3.21 -0.28 -1.21", "O -1.52 2.59 -1.01", "Hf -3.10 1.47 0.08", "O 3.17 2.52 1.77", "O 0.70 -0.53 -2.84", "O 3.62 2.59 -1.05"], "next_state_found": {"method": "HSE06", "higher_by_eV": {"HSE06": 1.03}, "net_spin_μB": 2, "structure": "One Ba lies 0.45 Å from a 7-fold site of Hf, with 8 O at 2.38 to 3.19 Å. One In lies on a 7-fold site of Hf, with 6 O at 2.06 to 2.30 Å. Those two atoms are 3.67 Å apart. Of the host's other atoms, these have drawn together: Hf–O from 3.57 to 2.71 Å. Its largest moments, in μB, are 0.71 on O, 0.50 on O and 0.46 on O."}}, {"method": "HSE06", "charge": -2, "stable_for_fermi_levels_eV": null, "net_spin_μB": 1, "structure": "One Ba lies 0.46 Å from a 7-fold site of Hf, with 8 O at 2.37 to 3.20 Å. One In lies on a 7-fold site of Hf, with 6 O at 2.06 to 2.29 Å. Those two atoms are 3.64 Å apart. Of the host's other atoms, these have drawn together: Hf–O from 3.57 to 2.68 Å. Its largest moments, in μB, are 0.50 on O and 0.46 on O.", "energy_eV": {"HSE06": 19907.078}, "of_which_Kumagai_Oba_correction_eV": 0.555}, {"method": "HSE06", "charge": -3, "stable_for_fermi_levels_eV": [2.08, 5.69], "net_spin_μB": 0, "structure": "One Ba lies 0.36 Å from a 7-fold site of Hf, with 8 O at 2.38 to 3.37 Å. One In lies on a 7-fold site of Hf, with 6 O at 2.04 to 2.29 Å. Those two atoms are 3.65 Å apart. Of the host's other atoms, these have drawn together: Hf–O from 3.57 to 2.61 Å.", "energy_eV": {"HSE06": 19909.15}, "of_which_Kumagai_Oba_correction_eV": 1.118, "nearest_atoms": ["Ba 1.34 1.23 -0.19", "In -1.34 -1.23 0.19", "O -0.94 0.63 -0.55", "O 0.57 -2.09 0.37", "O -2.04 -2.57 -1.33", "O -2.46 -2.71 1.34", "O -0.51 -0.43 2.09", "O -2.99 0.01 1.18", "O 0.41 3.34 0.43", "O 2.46 -0.20 1.37", "O 0.71 2.14 -2.47", "O 2.86 -0.26 -1.57", "O 2.79 2.62 1.48", "O 3.25 2.67 -1.40", "O -2.83 0.04 -1.79"], "next_state_found": {"method": "HSE06", "higher_by_eV": {"HSE06": 0.15}, "net_spin_μB": 0, "structure": "One In lies on a 7-fold site of Hf, with 7 O at 2.08 to 2.54 Å. One Ba lies on a 7-fold site of Hf, with 7 O at 2.34 to 2.58 Å. Those two atoms are 3.94 Å apart."}}, {"method": "HSE06", "charge": -4, "stable_for_fermi_levels_eV": null, "net_spin_μB": 1, "structure": "One In lies on a 7-fold site of Hf, with 7 O at 2.07 to 2.40 Å. One Ba lies 0.40 Å from a 7-fold site of Hf, with 8 O at 2.35 to 3.27 Å. Those two atoms are 3.21 Å apart. Its largest moments, in μB, are 0.21 on Hf.", "energy_eV": {"HSE06": 19915.644}, "of_which_Kumagai_Oba_correction_eV": 1.843}, {"method": "HSE06", "charge": -5, "stable_for_fermi_levels_eV": null, "net_spin_μB": 0, "structure": "One Ba lies 0.41 Å from a 7-fold site of Hf, with 9 O at 2.38 to 3.26 Å. One In lies 0.35 Å from a 7-fold site of Hf, with 7 O at 2.15 to 2.75 Å. Those two atoms are 3.76 Å apart. Of the host's other atoms, these have drawn together: O–Hf from 3.57 to 2.60 Å.", "energy_eV": {"HSE06": 19921.302}, "of_which_Kumagai_Oba_correction_eV": 2.675}], "search": {"charges_tried": [-5, -4, -3, -2, -1, 0, 1], "r2SCAN_relaxations_in_the_small_cell": 427, "r2SCAN_relaxations_in_the_main_cell": 47, "HSE06_relaxations": 34}, "host_crystal": {"lattice": "relaxed in r²SCAN", "primitive_cell_Å": ["5.1140 0.0000 -0.0063", "0.0000 5.1815 0.0000", "-0.8642 0.0000 5.2243"], "atoms_Å": ["Hf 0.8923 0.2168 1.5230", "Hf 3.3574 4.9648 3.6950", "Hf 3.7896 2.8075 1.0828", "Hf 0.4602 2.3740 4.1351", "O -0.1845 3.8465 2.7241", "O 4.4343 1.3350 2.4938", "O 4.0022 1.2557 5.1060", "O 0.2476 3.9258 0.1120", "O 1.6318 0.8613 3.4243", "O 2.6180 4.3202 1.7937", "O 2.1859 3.4521 4.4058", "O 2.0639 1.7294 0.8121"], "static_permittivity_in_r2SCAN_xx_yy_zz": [19.8, 18.3, 15.0], "supercells": {"small": {"atoms": 96, "nearest_image_Å": 10.6}, "main": {"atoms": 144, "nearest_image_Å": 12.4, "matrix": [[-1, 2, -1], [1, 2, 1], [2, -1, -1]], "k_point": [0.23, -0.23, -0.208]}, "large": {"atoms": 288, "nearest_image_Å": 15.9}}}, "notes_on_the_results": {"notes_with_values_in_HSE06_unless_they_name_another_method": ["Ba_Hf–In_Hf(0) has more of the host's atoms off their sites than at -3, so its further carriers may be held by the rearranged host as much as by the defect.", "Ba_Hf–In_Hf(-1) has more of the host's atoms off their sites than at -3, so its further carriers may be held by the rearranged host as much as by the defect.", "Ba_Hf–In_Hf(-5) has a state in which atoms of the host have left their sites, which isn't counted, whether the host or a guest holds the further electrons. It would lie under the more positive charges for a Fermi level above 5.57 eV.", "Ba_Hf–In_Hf(+1) has a state in which atoms of the host have joined or left their sites to take the further holes, which isn't counted. It would lie under the less positive charges for a Fermi level below 0.98 eV.", "Ba_Hf(+1) has more of the host's atoms off their sites than at -2, so its further carriers may be held by the rearranged host as much as by the defect.", "Ba_Hf(+1) wasn't searched in full, and its shape wasn't carried to further charges or to pairs, so a pair's binding against it may be too weak.", "Ba_Hf(0) has more of the host's atoms off their sites than at -2, so its further carriers may be held by the rearranged host as much as by the defect.", "Ba_Hf(+2) has a state in which atoms of the host have joined or left their sites to take the further holes, which isn't counted. It would lie under the less positive charges for a Fermi level below 0.75 eV.", "In_Hf(+1) has a state in which atoms of the host have joined or left their sites to take the further holes, which isn't counted. It would lie under the less positive charges for a Fermi level below 0.79 eV. The state that is given lies 0.66 eV above it.", "In_Hf(+2) has a state in which atoms of the host have joined or left their sites to take the further holes, which isn't counted. It would lie under the less positive charges for a Fermi level below 0.59 eV.", "In HSE06 the host traps a hole by itself, 0.10 eV from the band's edge, so a further one that a defect holds no more than 0.05 eV deeper isn't counted."]}, "run_times": ["search of many r²SCAN relaxations, four at a time, in the small cell, 10 runs (96 atoms): 1,917 to 4,919 s each on 16 vCPUs (AMD EPYC).", "r²SCAN relaxation, in the main cell, 49 runs: 71 to 568 s each on 8 vCPUs (AMD EPYC, Intel Xeon).", "HSE06 band edges, in the primitive cell (12 atoms): 17 s on 32 vCPUs (AMD EPYC).", "r²SCAN band edges, in the primitive cell, 2 runs (12 atoms): 8 to 42 s each on 32 vCPUs (AMD EPYC).", "HSE06 relaxation, in the main cell, 35 runs: 7 to 52 s each on one H100.", "r²SCAN relaxation, in the large cell: 94 s on 32 vCPUs (AMD EPYC).", "r²SCAN relaxation, in the large cell, 4 runs: 7 to 14 s each on one H100.", "PBE0 relaxation, in the main cell, 5 runs: 6 to 12 s each on one H100.", "PBE0 band edges, in the primitive cell (12 atoms): 15 s on 32 vCPUs (AMD EPYC)."]}